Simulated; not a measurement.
{"subject": "Diffusion of one Mo adatom on Ru(0001) under 1.5% of biaxial tension", "series": ["Adatoms on Ru(0001) under 1.5% of biaxial tension, in which the adatom changes", "Mo adatoms on Ru(0001), under strain, in which the biaxial strain changes"], "substrate": "The cell has Ru₆₄ and one adatom, in 10.95 × 10.95 Å at 60°, and is 21.9 Å high. It was cut from the hcp crystal (a = 2.697 Å in r²SCAN+rVV10, and r²SCAN+rVV10's c/a of 1.577), with close-packed rows along x, and its lowest 32 atoms are held. The clean slab was relaxed in each semilocal method, also from one random shake, which found nothing lower by over 0.02 eV. No other reconstruction was tried, whatever the real face does.", "method": {"r²SCAN+rVV10": "Plane-wave PAW in the DFT code, with a cutoff of 450 eV (the middle of a smooth one), 3 × 3 k-points centred on Γ, Gaussian smearing of 0.15 eV extrapolated to zero, and a dipole correction. Sites and saddles were run without spin, unless a test of each found a lower magnetic state. Each site and saddle is converged to 0.03 eV/Å on DFT's own forces, and each saddle's DFT curvature along its path is negative or nearly zero, unless a doubt says otherwise. Forces had an SCF tolerance of 1e-6 eV an atom, which is looser than the default. Each energy had the default, and the program's search for lower electronic states.", "PBEsol": "Converged in the same way at its own lattice constant (-0.2%), with a cutoff of 420 eV. Its points began at r²SCAN+rVV10's, and it had no search of its own for other sites or paths.", "RPBE": "Converged in the same way at its own lattice constant (+1.4%), with a cutoff of 420 eV. Its points began at r²SCAN+rVV10's, and it had no search of its own for other sites or paths.", "search": "The learned potential PET-MAD-S v1.6.0 and then PET-OMAD-S v1.0.0, corrected to this case's 13 r²SCAN+rVV10 points, proposed the structures. From 6 unlike places it found 2 sites and traced 2 paths between sites, and 1 exchange with one surface atom, of which DFT followed the lowest if it came within about 0.6 eV of the hops. Every energy here is DFT's, but which sites a saddle joins, and the stability of each point in other directions, rest on that corrected potential. An exchange that DFT didn't follow can still end far below the adatom's lowest site.", "left_out": "The energies have no zero-point or thermal part, and no spin–orbit coupling. The cell is neutral, and the surface has no defects but those named."}, "known_errors": ["No measurement on a strained, capped, alloyed or partly covered metal was compared. Against 87 measured barriers on flat faces, mostly of metals, r²SCAN+rVV10's median error is 26% (0.08 eV), more often too high than too low, which misses our mark of 20%. Between cases that share an adatom or a substrate and differ by over 0.1 eV, it has the right order in 169 of 186 pairs, with a mean error of 47% of the mean difference. The measurements have errors too, and those of different laboratories sometimes differ severalfold. On the 67 that all three have, the median errors are 25% in r²SCAN+rVV10, 26% in PBEsol and 19% in RPBE.", "Against 26 measured adsorption energies of metal atoms, nearly all on metals, r²SCAN+rVV10's median error is 26% (0.53 eV; always guessing the measured median gives 15%), and it binds too strongly in 21. That misses our mark of 10%.", "A harder search from other starts, begun on another potential, was made for 24 random cases of this sort. It changed none of 31 barriers by over 0.03 eV, and 2 more had a value in only one of the searches. Rearranged structures are only met by chance, and it met one over 0.1 eV below the usual search's lowest in 1 of those cases. In one its lowest site was 1.6 eV (20%) higher.", "In 15 random cases on flat metals, two more layers with a finer k-mesh and more vacuum changed barriers by a mean of 0.01 eV (2% of their mean size) and at most 0.03 eV, and adsorption energies by a mean of 0.04 eV (1% or less of their mean size) and at most 0.14 eV. In 1 case the larger cell gave no barrier. In one more the two cells' lowest sites were unlike structures, 2.8 eV apart.", "In 11 random cases on flat metals, a wider cell changed barriers by a mean of 0.01 eV (3% of their mean size) and at most 0.07 eV, and adsorption energies by a mean of 0.04 eV (1% of their mean size) and at most 0.11 eV. In one more the two cells' lowest sites were unlike structures, 1.1 eV apart."], "meanings": "An adsorption energy is from the clean slab and the free atom, and is negative where the atom binds. A barrier for hopping is the highest saddle on the lowest route that was found from the adatom's lowest site to a copy of it, less that site's energy. A structure counts as rearranged, and not as a site, if an atom of the slab has left its place, or if the adatom lies over 2 Å below where it would touch the slab from above (by covalent radii).", "energies_eV": {"barrier for hopping, in the easiest direction": {"r²SCAN+rVV10": 0.585, "PBEsol": 0.58, "RPBE": 0.547}, "adsorption energy": {"r²SCAN+rVV10": -5.18, "PBEsol": -6.23, "RPBE": -4.902}}, "agreement_between_methods": ["The barrier for hopping spans 0.038 eV among these 3 methods, or 7% of their mean size.", "The adsorption energy spans 1.328 eV among these 3 methods, or 24% of their mean size.", "They agree on the sign of each energy that more than one of them gives."], "rates_per_second": {"about": "At 25, 100, 250 and 400 °C, for crossing one copy of that saddle from the site that its barrier counts from, by transition-state theory with no tunnelling or recrossing. Every method takes r²SCAN+rVV10's prefactors, which treat the adatom alone, on a held slab, as a quantum harmonic oscillator. The prefactors haven't been checked against measurements, and an error of 0.1 eV in a barrier changes a rate 49-fold at 25 °C and 5.6-fold at 400 °C.", "hopping, in the easiest direction": {"prefactor": "2.9e12, 2.9e12, 2.9e12, 2.9e12 (from vibrations of 3.5, 3.5 and 7.4 THz at the site, and 4.5 and 7.0 THz across the saddle)", "r²SCAN+rVV10": "3.7e2, 3.6e4, 6.7e6, 1.2e8", "PBEsol": "4.6e2, 4.2e4, 7.4e6, 1.3e8", "RPBE": "1.6e3, 1.2e5, 1.5e7, 2.3e8", "fastest_over_slowest": "4.4, 3.3, 2.3, 1.9"}}, "routes_in_r²SCAN+rVV10": {"barrier for hopping, in the easiest direction": "Routes of this height span the whole plane. On the corrected potential one of them has 2 moves, of 1.6 and 1.6 Å, and advances by (1.4, 2.4) Å."}, "sites_and_saddles_in_r²SCAN+rVV10": {"lowest site": {"place": "an hcp hollow (above an atom of the second layer)", "nearest_neighbours_A": "3 Ru at 2.34", "height_over_the_clean_slab's_outermost_atom_A": 1.67, "most_displaced_atom_of_the_slab": "Ru, by 0.15 Å", "adatom's_Bader_charge_e": 0.51, "adatom's_Hirshfeld_moment_muB": 0.0, "change_in_the_work_function_eV": -0.59, "atoms_around_the_adatom_A": "Mo 0.00 0.00 0.00; Ru 0.00 1.71 -1.59; Ru -1.48 -0.85 -1.59; Ru 1.48 -0.85 -1.59; Ru -2.75 1.59 -1.66; Ru 2.75 1.59 -1.66; Ru 0.00 -3.18 -1.66; Ru 0.00 0.00 -3.72"}, "saddle of the hop": {"energy_over_the_lowest_site_eV": 0.585, "place": "0.3 Å from a bridge", "nearest_neighbours_A": "2 Ru at 2.25, 1 Ru at 2.62", "height_over_the_clean_slab's_outermost_atom_A": 1.66, "most_displaced_atom_of_the_slab": "Ru, by 0.21 Å", "adatom's_Bader_charge_e": 0.49, "adatom's_Hirshfeld_moment_muB": 0.0, "change_in_the_work_function_eV": -0.55, "adatom's_rough_share_of_the_motion_along_the_path": 0.93, "atoms_around_the_adatom_A": "Mo 0.00 0.00 0.00; Ru 1.02 1.23 -1.59; Ru -0.55 -1.49 -1.59; Ru -1.83 1.06 -1.55; Ru 2.31 -1.34 -1.61; Ru 0.91 -0.53 -3.68; Ru -3.20 -1.33 -1.64; Ru -0.45 3.44 -1.64; Ru -1.80 -0.53 -3.70; Ru -0.44 1.83 -3.70; Ru 0.93 -3.71 -1.66; Ru 3.68 1.05 -1.66"}, "other site 1": {"energy_over_the_lowest_site_eV": 0.516, "place": "an fcc hollow (above no atom of the second layer)", "nearest_neighbours_A": "3 Ru at 2.33", "height_over_the_clean_slab's_outermost_atom_A": 1.69, "most_displaced_atom_of_the_slab": "Ru, by 0.16 Å", "adatom's_Bader_charge_e": 0.52, "adatom's_Hirshfeld_moment_muB": 0.0, "change_in_the_work_function_eV": -0.54, "atoms_around_the_adatom_A": "Mo 0.00 0.00 0.00; Ru -1.48 0.85 -1.58; Ru 1.48 0.85 -1.58; Ru 0.00 -1.71 -1.58; Ru 0.00 3.18 -1.67; Ru -2.75 -1.59 -1.67; Ru 2.76 -1.59 -1.67; Ru 0.00 1.57 -3.73; Ru -1.36 -0.78 -3.73; Ru 1.36 -0.78 -3.73"}}, "clean_surface": {"work_function_eV": {"r²SCAN+rVV10": 5.08, "PBEsol": 5.12, "RPBE": 4.78}, "top_layer's_d_band_centre_from_the_Fermi_level_eV": {"r²SCAN+rVV10": {"Ru": -1.52}}}, "free_atom": {"moment_muB": {"r²SCAN+rVV10": 6.0, "PBEsol": 6.0, "RPBE": 6.0}}, "run_times": ["r²SCAN+rVV10 relaxation of a bulk metal in the DFT code (2 atoms): 12 s on 8 vCPUs (AMD EPYC).", "r²SCAN+rVV10 relaxation of a clean slab (64 atoms): 827 s on 16 vCPUs (AMD EPYC).", "search for sites and paths on the learned potential PET-MAD-S v1.6.0 (65 atoms): 120 s on 8 vCPUs (AMD EPYC).", "r²SCAN+rVV10 single points that steer the search in the DFT code, 2 runs (65 atoms): 305 to 539 s each on 16 vCPUs (AMD EPYC, Intel Xeon).", "search for sites and paths on the learned potential PET-OMAD-S v1.0.0, corrected to the DFT points so far, 3 runs (65 atoms): 85 to 136 s each on 8 vCPUs (AMD EPYC).", "r²SCAN+rVV10 points that settle a minimum, and its search for lower states, in the DFT code, 2 runs (65 atoms): 852 to 2,901 s each on 16 vCPUs (AMD EPYC, Intel Xeon).", "r²SCAN+rVV10 points that settle a saddle, and its search for lower states, in the DFT code (65 atoms): 936 s on 16 vCPUs (AMD EPYC).", "r²SCAN+rVV10 single point of a clean slab, with the search for lower states, in the DFT code (64 atoms): 818 s on 16 vCPUs (AMD EPYC).", "r²SCAN+rVV10 states of a free atom in the DFT code (1 atoms): 25 s on 8 vCPUs (AMD EPYC).", "r²SCAN+rVV10 single points for the adatom's vibrations in the DFT code, 2 runs (65 atoms): 353 to 475 s each on 16 vCPUs (AMD EPYC, Intel Xeon).", "PBEsol relaxation of a bulk metal in the DFT code (2 atoms): 8 s on 8 vCPUs (AMD EPYC).", "PBEsol relaxation of a clean slab, 2 runs (64 atoms): 13 to 172 s each on 16 vCPUs (AMD EPYC).", "PBEsol single point of a clean slab, with the search for lower states, in the DFT code (64 atoms): 170 s on 16 vCPUs (AMD EPYC).", "PBEsol states of a free atom in the DFT code (1 atoms): 10 s on 8 vCPUs (AMD EPYC).", "PBEsol points that settle a minimum, and its search for lower states, in the DFT code (65 atoms): 515 s on 16 vCPUs (AMD EPYC 9755).", "PBEsol points that settle a saddle, and its search for lower states, in the DFT code (65 atoms): 306 s on 16 vCPUs (Intel Xeon).", "RPBE relaxation of a bulk metal in the DFT code (2 atoms): 8 s on 8 vCPUs (AMD EPYC).", "RPBE relaxation of a clean slab, 2 runs (64 atoms): 19 to 198 s each on 16 vCPUs (AMD EPYC).", "RPBE single point of a clean slab, with the search for lower states, in the DFT code (64 atoms): 254 s on 16 vCPUs (AMD EPYC).", "RPBE states of a free atom in the DFT code (1 atoms): 9 s on 8 vCPUs (AMD EPYC).", "RPBE points that settle a minimum, and its search for lower states, in the DFT code (65 atoms): 269 s on 16 vCPUs (AMD EPYC).", "RPBE points that settle a saddle, and its search for lower states, in the DFT code (65 atoms): 362 s on 16 vCPUs (Intel Xeon)."]}